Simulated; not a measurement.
{"series": "Permittivity and gap: rock-salt BaO with 1 M for Ba in 16 formula units, stress-free", "what_changes": "M", "about": "These values are gathered from the members' own records, and the series may have further members that aren't given here. A pair of members is compared in the methods that have both. The methods disagree on it if two put it in opposite orders, each by more than any stated margin, and it's otherwise too close to tell if one is within that margin. Signs are counted likewise. A percentage is null where the mean size is within the margin. Agreement between methods doesn't show that they're right.", "quantities": [{"quantity": "1000 over the mean static permittivity", "methods_and_checks": ["DFT in VASP at 0 K, in small ordered cells, from structures that the learned potential PET-MAD proposed. Each functional has its own relaxations. Of the checks against measurements that bear on such cells, r²SCAN+rVV10 passed 2 and missed 1, as the members' records say. It missed the check of changes with doping and alloying. A doped cell is one arrangement in one shape of cell, either of which can decide the sign of a change."], "members": [{"member": "Ca", "note": "By formal charges, its ions' shifts give a polarisation in µC/cm² of 3.6 in r²SCAN+rVV10, 7.1 in PBEsol and 7 in the LDA. Its own record lists a doubt.", "r²SCAN+rVV10": 10.6, "PBEsol": 15.8, "LDA": 16.6}, {"member": "Mg", "note": "By formal charges, its ions' shifts give a polarisation in µC/cm² of 11.4 in r²SCAN+rVV10, 12.5 in PBEsol and 12.1 in the LDA. Its own record lists a doubt.", "r²SCAN+rVV10": 28.6, "PBEsol": 19.6, "LDA": 21.9}], "agreement": {"margin": 0.4, "all methods": {"on_each_member's_sign": {"agree": 2, "disagree": 0}, "on_each_pair's_order": {"agree": 1, "disagree": 0}}, "PBEsol against r²SCAN+rVV10": {"on_each_member's_sign": {"agree": 2, "disagree": 0}, "on_each_pair's_order": {"agree": 1, "disagree": 0}, "mean_difference": -1.9, "mean_absolute_difference_as_percent_of_the_mean_size": 36.2, "mean_absolute_difference_in_changes_between_members_as_percent_of_their_mean_size": 78.9}, "LDA against r²SCAN+rVV10": {"on_each_member's_sign": {"agree": 2, "disagree": 0}, "on_each_pair's_order": {"agree": 1, "disagree": 0}, "mean_difference": -0.35, "mean_absolute_difference_as_percent_of_the_mean_size": 32.4, "mean_absolute_difference_in_changes_between_members_as_percent_of_their_mean_size": 70.6}}}, {"quantity": "the permittivity between fields of ±1 MV/cm along the most polarisable axis", "methods_and_checks": ["DFT in VASP at 0 K, in small ordered cells, from structures that the learned potential PET-MAD proposed. Each functional has its own relaxations. For such cells it has no check against measurements. A doped cell is one arrangement in one shape of cell, either of which can decide the sign of a change."], "members": [{"member": "Ca", "note": "The field switches it in every functional. Its own record lists a doubt.", "r²SCAN+rVV10": 81.1, "PBEsol": 114.0, "LDA": 110.0}, {"member": "Mg", "note": "Its own record lists a doubt.", "r²SCAN+rVV10": 34.8, "PBEsol": 49.8, "LDA": 44.5}], "agreement": {"margin": 2.4, "all methods": {"on_each_member's_sign": {"agree": 2, "disagree": 0}, "on_each_pair's_order": {"agree": 1, "disagree": 0}}, "PBEsol against r²SCAN+rVV10": {"on_each_member's_sign": {"agree": 2, "disagree": 0}, "on_each_pair's_order": {"agree": 1, "disagree": 0}, "mean_difference": 24.0, "mean_absolute_difference_as_percent_of_the_mean_size": 41.3, "mean_absolute_difference_in_changes_between_members_as_percent_of_their_mean_size": 38.7}, "LDA against r²SCAN+rVV10": {"on_each_member's_sign": {"agree": 2, "disagree": 0}, "on_each_pair's_order": {"agree": 1, "disagree": 0}, "mean_difference": 19.3, "mean_absolute_difference_as_percent_of_the_mean_size": 33.3, "mean_absolute_difference_in_changes_between_members_as_percent_of_their_mean_size": 41.5}}}, {"quantity": "the gap, in eV", "methods_and_checks": ["DFT in VASP at 0 K, in small ordered cells, from structures that the learned potential PET-MAD proposed. Each functional has its own relaxations, but for the hybrids and any G₀W₀, which are on the r²SCAN+rVV10 structures. Of the checks against measurements that bear on such cells, HSE06 passed 1 and missed none, as the members' records say. A doped cell is one arrangement in one shape of cell, either of which can decide the sign of a change."], "members": [{"member": "Ca", "note": "Its own record lists a doubt.", "r²SCAN+rVV10": 2.32, "PBEsol": 1.94, "LDA": 1.77, "HSE06": 3.36, "dielectric-dependent hybrid": 3.94}, {"member": "Mg", "note": "Its own record lists a doubt.", "r²SCAN+rVV10": 2.56, "PBEsol": 2.14, "LDA": 2.01, "HSE06": 3.59, "dielectric-dependent hybrid": 4.19}], "agreement": {"margin": 0.02, "all methods": {"on_each_member's_sign": {"agree": 2, "disagree": 0}, "on_each_pair's_order": {"agree": 1, "disagree": 0}}, "PBEsol against r²SCAN+rVV10": {"on_each_member's_sign": {"agree": 2, "disagree": 0}, "on_each_pair's_order": {"agree": 1, "disagree": 0}, "mean_difference": -0.4, "mean_absolute_difference_as_percent_of_the_mean_size": 16.4, "mean_absolute_difference_in_changes_between_members_as_percent_of_their_mean_size": 16.7}, "LDA against r²SCAN+rVV10": {"on_each_member's_sign": {"agree": 2, "disagree": 0}, "on_each_pair's_order": {"agree": 1, "disagree": 0}, "mean_difference": -0.55, "mean_absolute_difference_as_percent_of_the_mean_size": 22.5, "mean_absolute_difference_in_changes_between_members_as_percent_of_their_mean_size": 0.0}, "HSE06 against r²SCAN+rVV10": {"on_each_member's_sign": {"agree": 2, "disagree": 0}, "on_each_pair's_order": {"agree": 1, "disagree": 0}, "mean_difference": 1.03, "mean_absolute_difference_as_percent_of_the_mean_size": 42.4, "mean_absolute_difference_in_changes_between_members_as_percent_of_their_mean_size": 4.2}, "dielectric-dependent hybrid against r²SCAN+rVV10": {"on_each_member's_sign": {"agree": 2, "disagree": 0}, "on_each_pair's_order": {"agree": 1, "disagree": 0}, "mean_difference": 1.63, "mean_absolute_difference_as_percent_of_the_mean_size": 66.6, "mean_absolute_difference_in_changes_between_members_as_percent_of_their_mean_size": 4.2}}}]}